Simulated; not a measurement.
{"formula": "ZrSn(PO4)2", "space_group": "C2/m", "property": "band gap", "method": {"name": "HSE06, without phonons or spin–orbit coupling, but for the values that name the coupling", "program": "dft"}, "notes": ["The change that spin–orbit coupling makes to the gap is from HSE06 made self-consistent with it.", "Coordinates of k are in the reciprocal axes of the conventional cell."], "values": {"band_gap_eV": 4.94, "gap_type": "indirect", "valence_top_at": "zone-boundary point k = (0.5, 0.5, 0.5)", "conduction_bottom_at": "zone-boundary point k = (1, 0, 0.5)", "least_direct_gap_eV": 5.1, "least_direct_gap_at": "zone-boundary point k = (0.5, 0.5, 0.5)", "band_gap_with_spin_orbit_eV": 4.92, "least_direct_gap_with_spin_orbit_eV": 5.02}, "structure": {"cell": {"a": 8.357, "b": 5.371, "c": 7.499, "beta": 89.8}, "sites": [["Zr", "2a", 0, 0, 0], ["Sn", "2c", 0, 0, 0.5], ["P", "4i", 0.356, 0, 0.77], ["O", "4i", 0.2334, 0, 0.923], ["O", "4i", 0.2837, 0, 0.5866], ["O", "8j", 0.0373, 0.2647, 0.2038]], "relaxed_in": "r²SCAN", "starting_structure": "a calculated one from the Alexandria database"}, "ground_state": {"method": "r²SCAN", "program": "dft", "energy_above_hull_meV_per_atom": 59, "band_gap_eV": 3.99, "band_gap_with_spin_orbit_eV": 3.98, "magnetic_order": "none"}, "notes_on_the_results": {"on_the_method": {"known_error": "In our tests on crystals other than halides to which it gave 4 to 6 eV, HSE06 missed 14 measured band gaps by 0.4 eV on average, nearly always too narrow, and 28 edges of absorption by as much, either way."}}, "run_times": {"this_property": ["HSE06 single point with band energies, 2 runs (12 atoms): 13 s (24 k-points, bands at 1 k-point) and 15 s (36 k-points, bands at 5 k-points) on 16 vCPUs (AMD EPYC).", "HSE06+SOC single point with band energies (12 atoms, 24 k-points, bands at 1 k-point): 57 s on 16 vCPUs (AMD EPYC).", "Together these used 23 vCPU-minutes."]}}